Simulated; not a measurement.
{"formula": "Ba2Se", "space_group": "P-3m1", "property": "Bader charges", "method": {"name": "r²SCAN+rVV10, with Bader's analysis of the density", "program": "our DFT code", "known_error": "In our tests on over 100 crystals, our DFT code's and VASP's mean charges of an element differed by 0.01 e in the median, and by about 0.3 e at most, in perchlorates, where our DFT code's match a calculation with all the electrons."}, "notes": ["Sites are numbered by element in the order of the structure's list, and are given only where an element's atoms differ by 0.05 e or more.", "A Bader charge is not an oxidation state: in a salt it's usually smaller, and in an alloy it also counts how the atoms share the space.", "Our own script averages the atoms' charges, and gives any maximum of the density on a bond between two like atoms of a non-metal or metalloid to those atoms.", "The remaining notes are on the crystal's structure and ground state.", "r²SCAN+rVV10 can give a metal moments that are too large, or that the real one lacks, and can choose the wrong order."], "caution": "Some of these results are doubtful; see the notes after them.", "values": {"mean_charges_e": null}, "structure": {"cell": {"a": 4.624, "c": 7.82}, "sites": [["Ba", "2d", "1/3", "2/3", 0.2448], ["Se", "1a", 0, 0, 0]], "relaxed_in": "r²SCAN+rVV10", "starting_structure": "a calculated one from the Alexandria database"}, "ground_state": {"method": "r²SCAN+rVV10", "program": "our DFT code", "energy_above_hull_meV_per_atom": 85, "magnetic_order": "ferrimagnetic"}, "notes_on_the_results": {"notes": ["A run for this analysis departs from the ground state's: the energy differs by over 25 meV per atom. So one of the two isn't converged, or they are in different states. For that reason its figures, which follow, don't count as the crystal's values.", "Bader charges, in e, as each element's mean: Ba +0.77 and Se −1.54.", "Where an element's atoms differ, their charges by site are: Ba +0.67 to +0.87.", "The atoms' regions have mean volumes, in Å³, of: Ba 50.3 and Se 44.3.", "The remaining notes are on the crystal's structure and ground state.", "In its magnetic order, a distortion shifts atoms by up to 0.03 Å, which is averaged out in the structure that is given."]}, "run_times": {"this_property": ["Our DFT code, r²SCAN+rVV10 single point with Bader charges, 2 runs (3 atoms, 1,944 k-points, spin-polarised): 68 s to 1.8 min each on 16 vCPUs (Intel Xeon)."]}}